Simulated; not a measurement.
{"formula": "CaRhRuO6", "space_group": "P-31c", "property": "effective masses", "method": {"name": "r²SCAN without spin–orbit coupling or phonons, as the bare bands' conductivity masses, averaged over each edge's carriers at 300 K", "program": "The DFT code and BoltzTraP2 26.3.1", "known_error": "We have no test on magnets or on bands as narrow as its holes', whose masses depend strongly on the functional, and whose real carriers often hop as small polarons."}, "notes": ["A carrier's mass is the harmonic mean over directions.", "The distance to the next band is the least at one k-point, among the states within 0.1 eV of the edge.", "The moments are held in their order, which a real crystal may have lost at 300 K. Another order, even of nearly the same energy, can halve or double a heavy mass.", "Coordinates of k are in the reciprocal axes of the conventional cell.", "The remaining notes are on the crystal's structure and ground state.", "The ground state leaves out spin–orbit coupling, which is strong on Rh and Ru, and can change or remove the moments, and with them the order and any gap.", "r²SCAN can choose the wrong magnetic order, or give one to a crystal that really has none."], "caution": "Some of these results are doubtful; see the notes after them.", "values": {"electron_mass_mₑ": 2.2, "electron_masses_by_direction_mₑ": {"in the ab plane": 1.5, "along c": 28}, "electron_density_of_states_mass_mₑ": 3.9, "effective_density_of_conduction_states_at_300_K_per_cm3": 2e+20, "conduction_bottom_at": "near k = (0, 0, 0.2)", "distance_to_the_next_conduction_band_of_its_spin_eV": 0.0, "hole_mass_mₑ": 8.3, "hole_masses_by_direction_mₑ": {"in the ab plane": 12, "along c": 5.2}, "hole_density_of_states_mass_mₑ": 16, "effective_density_of_valence_states_at_300_K_per_cm3": 1.6e+21, "valence_top_at": "L", "distance_to_the_next_valence_band_of_its_spin_eV": 0.07}, "structure": {"cell": {"a": 5.18, "c": 9.759}, "sites": [["Ca", "2b", 0, 0, 0], ["Rh", "2c", "1/3", "2/3", 0.25], ["Ru", "2d", "2/3", "1/3", 0.25], ["O", "12i", 0.0046, 0.3782, 0.6425]], "relaxed_in": "r²SCAN", "starting_structure": "a calculated one from the Alexandria database"}, "ground_state": {"method": "r²SCAN", "program": "dft", "energy_above_hull_meV_per_atom": 55, "magnetic_order": "antiferromagnetic", "kind_of_order_is_decided_in_this_method": false}, "notes_on_the_results": {"notes": ["HSE06 puts the conduction bottom near k = (0, 0, 0.33), so the electrons' masses may differ from these.", "HSE06 puts the valence top near k = (0.33, 0.33, 0.01), so the holes' masses may differ from these.", "The gap of these bands, 0.16 eV, is well under HSE06's, 1.17, but HSE06 can overstate the gaps of such compounds, so either may be the nearer.", "The real crystal may be a metal, without these band edges.", "The remaining notes are on the crystal's structure and ground state.", "The magnetic order is undecided, since the lowest states are too close to rank with confidence.", "Without a U, the gap in r²SCAN of a compound with moments on an open d shell can be several times too narrow."]}, "run_times": {"this_property": ["r²SCAN single point with band energies, 6 runs (18 atoms, 500 k-points, spin-polarised): from 27 s (bands at 1 k-point) to 2.0 min (bands at 320 k-points) on 16 vCPUs, summing to 6.7 min.", "BoltzTraP2, band interpolation and Boltzmann transport (18 atoms, 12 bands, 215 irreducible k-points): 7 s on 4 vCPUs (AMD EPYC).", "Together these used 1.8 vCPU-hours."]}}